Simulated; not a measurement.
{"formula": "TiCoSi", "space_group": "Pnma", "property": "magnetic ground state among collinear orders", "method": {"name": "r²SCAN", "program": "dft", "known_error": "On metals of V to Ni other than oxides and halides in our tests, it told rightly whether a magnet has a net moment or is an antiferromagnet in 82 of 96, made strong magnets' net moments 14% too large on average, and gave moments to 13 of 22 that have no magnetic order."}, "notes": ["The moments are spins alone, and a site's is that within a sphere whose radius is about 0.4 of its atom's shortest bond.", "The polarisation is averaged over about 0.1 eV.", "Moments that are too large can reverse the polarisation's sign, as they do in iron.", "In our tests r²SCAN made most magnetic metals' net moments too large, a few by over half. A weak moment can be several times too large, and even a large one may not be real."], "caution": "Some of these results are doubtful; see the notes after them.", "structure": {"cell": {"a": 6.064, "b": 3.732, "c": 6.822}, "sites": [["Ti", "4c", 0.0109, 0.25, 0.1922], ["Co", "4c", 0.1498, 0.25, 0.5626], ["Si", "4c", 0.276, 0.25, 0.8856]], "relaxed_in": "r²SCAN", "starting_structure": "a calculated one from the Materials Project"}, "values": {"magnetic_order": "ferromagnetic", "kind_of_order_is_decided_in_this_method": true, "net_moment_μB_per_formula_unit": 0.83, "magnetisation_T": 0.25, "site_moments_μB": {"Ti": 0.15, "Co": 0.67}, "spin_polarisation_at_fermi_level_percent": 16, "list_of_orders": [{"order": "parallel spins", "energy_meV_per_magnetic_atom": 0}, {"order": "spins opposed in half of the Co–Co pairs at 2.74 Å, none at 3.73 Å, none at 3.97 Å and half at 6.51 Å (0.2 to 0.5 μB on Co)", "energy_meV_per_magnetic_atom": 20}, {"order": "spins opposed in half of the Co–Co pairs at 2.74 Å, all at 3.73 Å, none at 3.97 Å and half at 6.51 Å (0.5 μB on Co)", "energy_meV_per_magnetic_atom": 21}, {"order": "spins opposed in none of the Co–Co pairs at 2.74 Å, none at 3.73 Å, all at 3.97 Å and none at 6.51 Å (0.5 μB on Co)", "energy_meV_per_magnetic_atom": 22}, {"order": "spins opposed in all of the Co–Co pairs at 2.74 Å, none at 3.73 Å, half at 3.97 Å and none at 6.51 Å (0.3 μB on Co)", "energy_meV_per_magnetic_atom": 25}]}, "ground_state": {"method": "r²SCAN", "program": "dft", "energy_above_hull_meV_per_atom": 0}, "notes_on_the_results": {"notes": ["By their coarse meshes of k-points, the list's energies can be several meV off.", "Learned potentials relaxed some other structures of this formula and put them higher, and DFT didn't calculate them, so one may still be lower.", "This is the lowest state found from 15 collinear starts. The list's distances and energies, per Co, are from rougher runs with fewer k-points, on the structure relaxed from parallel spins. With the two compared states relaxed and with the full k-points, the best other state (spins opposed in none of the pairs at 2.74 Å, none at 3.73 Å and all at 6.51 Å) lies 13.8 meV per Co higher. The list leaves out further states, from +23 up."]}}